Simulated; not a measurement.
{"formula": "WMoSe4", "space_group": "P-6m2", "property": "infrared spectrum", "method": {"name": "r²SCAN+rVV10, from the harmonic vibrations at Γ and the Born charges, with the response to a field in r²SCAN", "program": "dft", "known_error": "In our tests of r²SCAN on 200 measured infrared and Raman lines of 41 crystals, half of the frequencies were within 1.6% and nine in ten within 7%, soft ones worst, but no intensity was compared with a measurement."}, "notes": ["By symmetry, the optical modes are 2A1′ + 2E″, seen in Raman spectra alone; 3A2″, seen in infrared spectra alone; and 3E′, seen in both Raman and infrared spectra.", "Only a few kinds of bond are examined in naming a mode's motion, so it may also stretch others.", "The lines are at their harmonic, transverse frequencies. Stability away from Γ wasn't calculated. Intensities are areas, averaged over directions and for a mole of the formula as it's written. A relative one has the largest as 100, and is null where symmetry forbids the line. Brackets give the direction of the field that is absorbed. Only the main shares of the kinetic energy are given.", "The values leave out spin–orbit coupling."], "caution": "The crystal's structure or ground state is in some doubt; see the notes after the results.", "structure": {"cell": {"a": 3.305, "c": 13.125}, "sites": [["W", "1a", 0, 0, 0], ["Mo", "1d", "1/3", "2/3", 0.5], ["Se", "2h", "1/3", "2/3", 0.1267], ["Se", "2i", "2/3", "1/3", 0.3737]], "relaxed_in": "r²SCAN+rVV10", "starting_structure": "a calculated one from the Open Quantum Materials Database"}, "values": {"infrared_active_lines": 6, "strongest_line_cm-1": 287, "its_intensity_km_per_mol": 84.3, "total_intensity_km_per_mol": 124, "highest_polar_longitudinal_frequency_cm-1": 355, "lines": [{"frequency_cm-1": 22, "symmetry": "E′ (⊥ c)", "relative_intensity": 0, "raman_active": true, "kinetic_energy": "Se 55%, W 23%, Mo 22%"}, {"frequency_cm-1": 39, "symmetry": "A2″ (∥ c)", "relative_intensity": 0, "raman_active": false, "kinetic_energy": "Se 54%, W 24%, Mo 22%"}, {"frequency_cm-1": 169, "symmetry": "E″", "relative_intensity": null, "raman_active": true, "kinetic_energy": "Se 100%"}, {"frequency_cm-1": 175, "symmetry": "E″", "relative_intensity": null, "raman_active": true, "kinetic_energy": "Se 100%", "motion": "stretches W–Se"}, {"frequency_cm-1": 245, "symmetry": "A1′", "relative_intensity": null, "raman_active": true, "kinetic_energy": "Se 100%", "motion": "stretches Mo–Se"}, {"frequency_cm-1": 248, "symmetry": "E′ (⊥ c)", "relative_intensity": 30, "raman_active": true, "kinetic_energy": "Se 54%, W 46%", "motion": "stretches W–Se"}, {"frequency_cm-1": 253, "symmetry": "A1′", "relative_intensity": null, "raman_active": true, "kinetic_energy": "Se 100%", "motion": "stretches W–Se"}, {"frequency_cm-1": 287, "symmetry": "E′ (⊥ c)", "relative_intensity": 100, "raman_active": true, "kinetic_energy": "Mo 62%, Se 38%", "motion": "stretches Mo–Se"}, {"frequency_cm-1": 309, "symmetry": "A2″ (∥ c)", "relative_intensity": 5, "raman_active": false, "kinetic_energy": "Se 54%, W 46%", "motion": "stretches W–Se"}, {"frequency_cm-1": 354, "symmetry": "A2″ (∥ c)", "relative_intensity": 12, "raman_active": false, "kinetic_energy": "Mo 62%, Se 38%", "motion": "stretches Mo–Se"}]}, "ground_state": {"method": "r²SCAN+rVV10", "program": "dft", "energy_above_hull_meV_per_atom": 3, "magnetic_order": "none"}, "notes_on_the_results": {"notes": ["The Born charges, as means over directions and each element's atoms, are −0.87 for W, −1.35 for Mo and 0.56 for Se. A line's dipole needn't follow from the mean Born charges, since their principal values run from −1.62 to −0.80 for Mo.", "The remaining notes are on the crystal's structure and ground state.", "The crystal's relaxation began in space group Amm2 with 6 atoms in the primitive cell, and ended within 0.03 Å of the higher symmetry of space group P-6m2.", "At its size, the gap in r²SCAN+rVV10 is typically 20 to 40% too narrow, by our tests, and can be under half the real one."]}, "run_times": {"this_property": ["r²SCAN+rVV10 finite-difference Γ-point phonons with their ground state (6 atoms, 200 k-points): 58 s on 16 vCPUs (AMD EPYC).", "r²SCAN DFPT permittivity and Born charges with their ground state (6 atoms, 200 k-points, further k-points of its own for the field's response): 37 s on 16 vCPUs (AMD EPYC).", "Together these used 25 vCPU-minutes."]}}